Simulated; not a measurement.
{"material": "YAu on 6H-SiC(000-1)", "family": "contacts to silicon carbide", "design": {"semiconductor": "6H-SiC", "face": "(000-1)", "contact": "YAu"}, "name": "YAu on 6H-SiC(000-1)", "semiconductor": "6H-SiC", "semiconductor_face": "(000-1)", "contact": "YAu", "contact_structure": "relaxed from COD 1510318", "contact_space_group": "Pm-3m", "spin": "none, so any magnetic order is left out", "terminating_element": null, "segregated_element": null, "method": "Periodic cells of alternating semiconductor and contact, each with two interfaces and its own orientation of the contact, which takes the strain. The learned potential PET-MAD chose each cell's endings and arrangement. Our DFT code then relaxed all but the semiconductor's middle in r²SCAN (PAW, 480 eV). A barrier joins r²SCAN's Fermi level to the bulk's HSE06 band edges through the electrostatic potential in that middle, with spin–orbit coupling in the valence edge. It is the named face's, and the interface energy is the mean of that face's and the opposite one's. The interface energy is against the bulk semiconductor and the strained contact, whose strain energy is the learned potential's, at the chemical potentials given, which are in the middle of any range that is left free, and against the pure element for any added atoms. That with no reservoir has each cell at the potentials that favour it least, of those that the two crystals allow. A relaxation has settled once its forces are under 0.12 eV/Å and the next step promises under 0.03 eV, or once they are under 0.35 eV/Å and two steps have gained under 0.03 eV.", "check_against_measurements": {"summary": "This method failed its comparison with measurements on such contacts. Against 8 published barriers of cleanly laid or reacted contacts on bare 6H-SiC, it was 0.39 eV off (root mean square), and 0.18 eV too high on average. Seven more, on oxygen-covered 3C-SiC, were 0.71 eV too low. Over all 15, the difference between two contacts was 0.51 eV off, which is worse than the 0.41 eV of predicting none, and had the right sign in only 12 of 23 pairs that differ by 0.2 eV or more. Most compounds, and interface energies, are unchecked. The calculated gaps are 0.11 to 0.14 eV under the measured ones in Hara's thesis (Kyoto University). So these values are this method's, and aren't known to be a real contact's.", "properties": {}}, "notes": ["with one cell, the barrier is that of the arrangement found, and another search could give a different one", "on this polar face the barrier is rough, as the potential's slope in the semiconductor's middle is followed in a straight line to the face", "every interface is clean and at 0 K; the search lets the outer 3 to 4 Å of each crystal mix, which for a reactive metal can take up most or all of the contact, as that may be only 11 Å thick", "the search is short and can miss the lowest arrangement, and the barriers have no image lowering or band bending", "the k-mesh is shifted to leave out the zone's centre, so states at a band's very edge aren't sampled; a negative barrier means that the Fermi level lies in the band, and its size is rough", "VASP supplied the band edges' small steps from the k-mesh to the true extrema, and the spin–orbit shift", "the search could add or remove outer atoms, so the element that meets the contact needn't be the one that usually ends this face"], "electron_barrier_eV": 1.5, "hole_barrier_eV": 1.41, "hse06_band_gap_eV": 2.91, "interface_energy_J_per_m2": 1.51, "interface_energy_with_no_reservoir_J_per_m2": 2.19, "values_are": "means over the cells", "cells_without_a_result": 0, "barrier_standard_error_eV": 0.27, "barrier_standard_error_is": "from the 0.27 eV by which such a contact's cells usually scatter", "chemical_potentials_against_the_elements_eV": {"Si": -0.36, "C": -0.36, "Y": -0.94, "Au": -0.94}, "cells": [{"contact_face": "(100)", "contact_strains_percent": [5.1, 1.1], "area_angstrom2": 41.0, "formula": "C42Au12Si40Y15", "electron_barrier_eV": 1.5, "hole_barrier_eV": 1.41, "interface_energy_J_per_m2": 1.51, "rough_electron_barrier_at_the_opposite_face_eV": 1.38, "k_mesh": [6, 4, 1], "largest_force_eV_per_angstrom": 0.1, "relaxation_settled": true, "thickest_mixed_layer_angstrom": 0.0, "contact_atoms": 27, "contact_atoms_over_3.6_angstrom_from_the_semiconductors": 20, "structure_from_the_learned_potential": {"lattice_angstrom": [[4.615, 2.664, 0.0], [-6.153, 5.329, 0.0], [-0.338, 2.761, 36.968]], "species": ["Au", "Au", "Au", "Y", "Y", "Y", "C", "C", "Si", "Si", "Si", "Si", "C", "C", "C", "C", "C", "Si", "Si", "Si", "Si", "Si", "Si", "C", "C", "C", "C", "C", "Si", "Si", "Si", "Si", "Si", "C", "C", "C", "C", "C", "Si", "Si", "Si", "Si", "Si", "C", "C", "C", "C", "C", "Si", "Si", "Si", "Si", "Si", "C", "C", "C", "C", "C", "Si", "Si", "Si", "Si", "Si", "C", "C", "C", "C", "C", "Si", "Si", "Si", "Si", "Si", "C", "C", "C", "C", "C", "Si", "Si", "Si", "Si", "Si", "C", "C", "C", "C", "C", "Y", "Y", "Y", "Au", "Au", "Au", "Y", "Y", "Y", "Au", "Au", "Au", "Y", "Y", "Y", "Au", "Au", "Au", "Y", "Y", "Y"], "cartesian_positions_angstrom": [[-3.383, 5.152, -12.585], [-0.897, 0.632, -12.442], [0.105, 4.231, -12.443], [1.401, 2.218, -10.459], [-1.996, 2.768, -10.456], [-1.178, 6.42, -10.619], [-3.475, 4.296, -9.648], [-4.172, 5.507, -9.648], [-0.002, 3.59, -8.008], [3.106, 3.535, -8.008], [-3.128, 3.662, -7.836], [-4.545, 6.123, -7.836], [-1.566, 2.685, -7.379], [1.54, 2.634, -7.377], [0.017, 5.326, -7.231], [-6.148, 5.349, -7.234], [-3.043, 5.35, -7.097], [-1.55, 6.211, -7.812], [-3.064, 5.336, -5.269], [-1.544, 2.665, -5.404], [0.006, 5.324, -5.341], [-0.002, 0.007, -5.343], [1.536, 2.661, -5.403], [1.533, 0.902, -4.714], [-3.067, 3.542, -4.714], [-1.519, 6.228, -4.694], [3.064, 3.558, -4.756], [-0.002, 3.539, -4.756], [1.538, 0.888, -2.831], [-3.077, 3.553, -2.831], [-1.538, 6.217, -2.831], [3.077, 3.553, -2.831], [0.0, 3.553, -2.831], [0.0, 1.776, -2.204], [-4.615, 4.441, -2.204], [-3.077, 7.105, -2.204], [1.538, 4.441, -2.204], [-1.538, 4.441, -2.204], [0.0, 1.776, -0.317], [-4.615, 4.441, -0.317], [-3.077, 7.105, -0.317], [1.538, 4.441, -0.317], [-1.538, 4.441, -0.317], [-3.077, 5.329, 0.307], [-1.538, 2.664, 0.307], [0.0, 5.329, 0.307], [0.0, 0.0, 0.307], [1.538, 2.664, 0.307], [-3.077, 5.329, 2.2], [-1.538, 2.664, 2.2], [0.0, 5.329, 2.2], [0.0, 0.0, 2.2], [1.538, 2.664, 2.2], [0.0, 1.776, 2.831], [-4.615, 4.441, 2.831], [-3.077, 7.105, 2.831], [1.538, 4.441, 2.831], [-1.538, 4.441, 2.831], [-0.004, 1.776, 4.72], [-4.613, 4.44, 4.719], [-3.077, 7.106, 4.722], [1.538, 4.435, 4.72], [-1.536, 4.437, 4.722], [1.534, 0.89, 5.342], [-3.075, 3.545, 5.342], [-1.536, 6.216, 5.345], [3.075, 3.552, 5.356], [0.001, 3.548, 5.356], [-3.073, 3.536, 7.225], [1.528, 0.894, 7.225], [-1.537, 6.215, 7.228], [3.074, 3.557, 7.25], [0.005, 3.543, 7.25], [-3.089, 5.319, 7.802], [-0.004, 0.002, 7.859], [0.002, 5.319, 7.858], [-1.535, 2.668, 7.882], [1.546, 2.66, 7.882], [-3.123, 5.299, 9.665], [-0.04, 5.339, 9.756], [-1.546, 7.948, 9.758], [1.589, 2.653, 9.803], [-1.52, 2.709, 9.803], [-1.59, 6.183, 10.339], [-4.598, 6.182, 10.42], [-3.096, 3.58, 10.418], [0.042, 3.54, 10.461], [3.09, 3.589, 10.462], [1.249, 4.691, 12.234], [0.075, 1.401, 12.233], [-2.648, 5.576, 12.38], [-4.952, 4.249, 14.129], [-1.226, 3.485, 14.155], [2.4, 2.525, 14.154], [1.083, 4.78, 15.795], [0.068, 1.208, 15.793], [-2.534, 5.639, 15.881], [-1.204, 3.424, 17.533], [2.366, 2.565, 17.54], [-4.844, 4.312, 17.555], [1.076, 4.777, 19.317], [0.056, 1.212, 19.312], [-2.503, 5.632, 19.354], [-1.224, 3.426, 21.131], [2.353, 2.543, 20.955], [-4.824, 4.314, 21.119], [1.085, 4.758, 22.844], [0.072, 1.211, 22.826], [-2.507, 5.649, 22.858]]}, "structure_relaxed_in_r2scan": {"lattice_angstrom": [[4.615, 2.664, 0.0], [-6.153, 5.329, 0.0], [-0.323, 2.744, 36.868]], "species": ["Au", "Au", "Au", "Y", "Y", "Y", "C", "C", "Si", "Si", "Si", "Si", "C", "C", "C", "C", "C", "Si", "Si", "Si", "Si", "Si", "Si", "C", "C", "C", "C", "C", "Si", "Si", "Si", "Si", "Si", "C", "C", "C", "C", "C", "Si", "Si", "Si", "Si", "Si", "C", "C", "C", "C", "C", "Si", "Si", "Si", "Si", "Si", "C", "C", "C", "C", "C", "Si", "Si", "Si", "Si", "Si", "C", "C", "C", "C", "C", "Si", "Si", "Si", "Si", "Si", "C", "C", "C", "C", "C", "Si", "Si", "Si", "Si", "Si", "C", "C", "C", "C", "C", "Y", "Y", "Y", "Au", "Au", "Au", "Y", "Y", "Y", "Au", "Au", "Au", "Y", "Y", "Y", "Au", "Au", "Au", "Y", "Y", "Y"], "cartesian_positions_angstrom": [[-3.349, 5.256, -12.604], [-0.965, 0.649, -12.466], [0.038, 4.148, -12.453], [1.502, 2.258, -10.434], [-1.888, 2.812, -10.395], [-1.105, 6.445, -10.649], [-3.494, 4.276, -9.669], [-4.195, 5.475, -9.677], [-0.002, 3.575, -7.997], [3.092, 3.533, -7.997], [-3.129, 3.642, -7.816], [-4.565, 6.127, -7.822], [-1.564, 2.679, -7.351], [1.538, 2.632, -7.345], [0.007, 5.324, -7.237], [-6.154, 5.338, -7.237], [-3.054, 5.343, -7.11], [-1.558, 6.208, -7.863], [-3.067, 5.334, -5.282], [-1.544, 2.665, -5.393], [0.001, 5.322, -5.349], [-0.004, 0.004, -5.349], [1.537, 2.658, -5.391], [1.533, 0.896, -4.709], [-3.072, 3.543, -4.711], [-1.526, 6.224, -4.698], [3.066, 3.556, -4.745], [-0.002, 3.541, -4.745], [1.538, 0.888, -2.831], [-3.077, 3.553, -2.831], [-1.538, 6.217, -2.831], [3.077, 3.553, -2.831], [0.0, 3.553, -2.831], [0.0, 1.776, -2.204], [-4.615, 4.441, -2.204], [-3.077, 7.105, -2.204], [1.538, 4.441, -2.204], [-1.538, 4.441, -2.204], [0.0, 1.776, -0.317], [-4.615, 4.441, -0.317], [-3.077, 7.105, -0.317], [1.538, 4.441, -0.317], [-1.538, 4.441, -0.317], [-3.077, 5.329, 0.307], [-1.538, 2.664, 0.307], [0.0, 5.329, 0.307], [0.0, 0.0, 0.307], [1.538, 2.664, 0.307], [-3.077, 5.329, 2.2], [-1.538, 2.664, 2.2], [0.0, 5.329, 2.2], [0.0, 0.0, 2.2], [1.538, 2.664, 2.2], [0.0, 1.776, 2.831], [-4.615, 4.441, 2.831], [-3.077, 7.105, 2.831], [1.538, 4.441, 2.831], [-1.538, 4.441, 2.831], [-0.001, 1.778, 4.719], [-4.611, 4.442, 4.718], [-3.075, 7.108, 4.722], [1.539, 4.438, 4.719], [-1.534, 4.44, 4.722], [1.537, 0.892, 5.341], [-3.073, 3.548, 5.342], [-1.532, 6.22, 5.346], [3.077, 3.555, 5.353], [0.003, 3.551, 5.354], [-3.071, 3.541, 7.227], [1.533, 0.897, 7.227], [-1.531, 6.22, 7.234], [3.08, 3.56, 7.249], [0.01, 3.55, 7.249], [-3.083, 5.324, 7.806], [0.002, 0.009, 7.863], [0.009, 5.324, 7.865], [-1.531, 2.673, 7.876], [1.55, 2.665, 7.876], [-3.107, 5.309, 9.663], [-0.036, 5.35, 9.769], [-1.536, 7.95, 9.766], [1.586, 2.655, 9.792], [-1.522, 2.707, 9.791], [-1.581, 6.192, 10.344], [-4.585, 6.188, 10.426], [-3.083, 3.589, 10.428], [0.04, 3.534, 10.462], [3.083, 3.594, 10.456], [1.265, 4.671, 12.209], [0.061, 1.426, 12.202], [-2.689, 5.563, 12.351], [-4.97, 4.22, 14.144], [-1.254, 3.469, 14.223], [2.39, 2.514, 14.216], [1.063, 4.761, 15.781], [0.049, 1.194, 15.774], [-2.563, 5.626, 15.863], [-1.206, 3.414, 17.546], [2.366, 2.576, 17.515], [-4.886, 4.284, 17.551], [1.077, 4.77, 19.275], [0.059, 1.215, 19.266], [-2.523, 5.632, 19.308], [-1.25, 3.43, 21.053], [2.391, 2.557, 20.896], [-4.86, 4.291, 21.042], [1.067, 4.765, 22.785], [0.082, 1.218, 22.736], [-2.536, 5.654, 22.822]]}}], "notes_on_the_results": {"notes": ["the search could add or remove atoms at the chemical potentials given, as if from a reservoir, and the interface energy includes what that gained; had the two crystals been their only source, with pure elements left over, the same cells would give 2.19 J/m², or less if those elements reacted in turn"]}, "run_times": ["structure search with the learned potential PET-MAD, 2 runs (58 to 109 atoms): 225 to 394 s each on 16 vCPUs (Intel Xeon).", "r²SCAN relaxation in our DFT code (109 atoms): 113 s on 16 vCPUs (AMD EPYC).", "r²SCAN single point in our DFT code (109 atoms): 265 s on 16 vCPUs (Intel Xeon)."]}